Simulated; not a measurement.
{"formula": "Cs2TeOF4", "space_group": "Cmcm", "property": "Seebeck coefficient against doping and temperature", "of": {"carriers": "electrons"}, "method": {"name": "Boltzmann equation at a constant relaxation time, on r²SCAN's bands with spin–orbit coupling", "program": "The DFT code and BoltzTraP2 26.3.1", "known_error": "In our only tests with gaps over 1 eV in r²SCAN, on three oxides and TiCoSb, whose gaps reach 2.2 eV, it fell short of all 14 measured coefficients, typically by a third."}, "notes": ["BoltzTraP2 interpolated the bands from 104 k-points that symmetry leaves distinct, and misses further points near the edges by about 1 meV.", "Each mass is that of one parabolic band with as many electrons and the same conductivity or Seebeck coefficient.", "The values without an axis are for grains of all orientations side by side.", "While one sign of carrier conducts, the coefficient depends on how the relaxation time changes with energy, and not on its length. The second set of values has scattering in proportion to the density of states, which in doped crystals missed measurements by more, nearly always falling short, and sometimes had the wrong sign.", "The highest power factor is sought among the dopings of 10¹⁷ to 10²¹ per cm³ that give the coefficient the carriers' own sign, and leave the Fermi level within 0.5 eV of the gap.", "Doping only moves the Fermi level in the static crystal's bands, which is crude at 10²¹ per cm³. Phonon drag and polarons are left out, and whether the crystal can be so doped or so heated isn't calculated.", "The remaining notes are on the crystal's structure and ground state.", "The gap of a halide in r²SCAN is typically 25 to 35% too narrow, by our tests."], "structure": {"cell": {"a": 6.692, "b": 14.465, "c": 7.241}, "sites": [["Cs", "4c", 0, 0.0597, 0.25], ["Cs", "4c", 0, 0.741, 0.25], ["Te", "4c", 0, 0.3927, 0.25], ["O", "4c", 0, 0.2684, 0.25], ["F", "16h", 0.2242, 0.3901, 0.0507]], "relaxed_in": "r²SCAN", "starting_structure": "a measured one from the Crystallography Open Database"}, "values": {"net_doping_per_cm3": [1e+18, 1e+19, 1e+20, 1e+21], "seebeck_coefficient_microvolt_per_K": {"300 K": [-694, -495, -299, -113], "600 K": [-758, -560, -362, -165], "900 K": [-784, -585, -386, -186]}, "seebeck_coefficient_with_scattering_by_density_of_states_microvolt_per_K": {"300 K": [-654, -456, -262, -84], "600 K": [-728, -530, -332, -140], "900 K": [-762, -564, -366, -169]}, "seebeck_coefficient_by_axis_microvolt_per_K": {"a": {"300 K": [-683, -485, -288, -109], "600 K": [-757, -559, -361, -168], "900 K": [-786, -588, -389, -190]}, "b": {"300 K": [-684, -486, -288, -95], "600 K": [-731, -533, -334, -131], "900 K": [-753, -554, -355, -152]}, "c": {"300 K": [-719, -521, -324, -134], "600 K": [-783, -584, -386, -186], "900 K": [-801, -603, -404, -201]}}, "conductivity_over_relaxation_time_1e18_per_ohm_m_s": {"300 K": [0.0087, 0.087, 0.87, 8.5], "600 K": [0.0079, 0.079, 0.79, 7.5], "900 K": [0.0068, 0.068, 0.68, 6.3]}, "conductivity_over_relaxation_time_by_axis_1e18_per_ohm_m_s": {"a": {"300 K": [0.0098, 0.098, 0.97, 8.7], "600 K": [0.0084, 0.084, 0.84, 7.8], "900 K": [0.0073, 0.073, 0.72, 6.8]}, "b": {"300 K": [0.0089, 0.089, 0.88, 7.9], "600 K": [0.0069, 0.069, 0.68, 5.9], "900 K": [0.0052, 0.052, 0.51, 4.4]}, "c": {"300 K": [0.0075, 0.075, 0.77, 8.8], "600 K": [0.0084, 0.084, 0.84, 8.7], "900 K": [0.008, 0.08, 0.8, 7.8]}}, "fermi_level_above_the_conduction_band_bottom_eV": {"300 K": [-0.15, -0.09, -0.02, 0.07], "600 K": [-0.34, -0.22, -0.1, 0.04], "900 K": [-0.56, -0.38, -0.2, 0.0]}, "conductivity_mass_in_electron_masses": {"300 K": [3.2, 3.2, 3.2, 3.3], "600 K": [3.6, 3.6, 3.6, 3.8], "900 K": [4.1, 4.1, 4.2, 4.4]}, "seebeck_mass_in_electron_masses": {"300 K": [4.7, 4.7, 4.7, 4.2], "600 K": [3.9, 3.9, 3.9, 3.5], "900 K": [3.1, 3.1, 3.1, 2.8]}, "highest_power_factor_over_relaxation_time_1e10_W_per_m_K2_s": {"300 K": 12, "600 K": 21, "900 K": 22}, "doping_at_that_power_factor_per_cm3": {"300 K": 5e+20, "600 K": 9e+20, "900 K": 9e+20}, "seebeck_coefficient_at_that_power_factor_microvolt_per_K": {"300 K": -160, "600 K": -178, "900 K": -193}, "gap_of_these_bands_eV": 5.61}, "ground_state": {"method": "r²SCAN", "program": "dft", "energy_above_hull_meV_per_atom": 0, "magnetic_order": "none"}, "notes_on_the_results": {"notes": ["The bands have a gap of 5.61 eV, against a gap of 5.70 eV without spin–orbit coupling.", "Within 0.3 eV of their bottom, the conduction bands have minima at a point near k = (0, 1, 0.22) (2 valleys) and at the zone-boundary point k = (0.5, 0.5, 0) (one valley, 0.15 eV higher). Here k is in the reciprocal axes of the conventional cell. Valleys with a barrier of under 15 meV between them count as one."]}, "run_times": {"this_property": ["r²SCAN+SOC single point with band energies, 3 runs (16 atoms, 36 k-points): from 7 s (bands at 9 k-points) to 64 s (bands at 95 k-points) on 16 vCPUs, summing to 81 s.", "BoltzTraP2, band interpolation and Boltzmann transport (16 atoms, 12 bands, 104 irreducible k-points): 4 s on 4 vCPUs (AMD EPYC).", "BoltzTraP2, band interpolation and search for valleys (16 atoms, 12 bands, 104 irreducible k-points): 2 s on 4 vCPUs (AMD EPYC).", "Together these used 22 vCPU-minutes."]}}